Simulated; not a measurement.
{"formula": "Cu2HgSiTeS3", "space_group": "Cm", "property": "point defect", "of": {"defect": "F on Te's site"}, "method": {"name": "r²SCAN supercell at one k-point, searched from several starting structures in PBEsol, corrected for its size, and set against HSE06's band edges", "program": "VASP 6.6.1, with our DFT code for the band edges and the permittivity, and pydefect 0.10.1 for the correction"}, "notes": ["Charges from +1 to −1 were calculated, in a supercell of 48 atoms whose images lie 10.3 Å apart. There, at one mean-value k-point, away from Γ, VASP relaxed twelve defect structures with PBEsol, and then, with r²SCAN, the best at each charge that the defect held. A relaxation stops, often at its first step in the second functional, once it is predicted to gain under 4 meV more in the first or 8 meV in the second, and that gain is counted. One that runs out of steps may have up to 50 meV left. The size correction (after Kumagai and Oba) uses a static permittivity of 12 to 21 by axis.", "Only the nearest neighbours are listed, so longer bonds may be left out.", "The remaining notes are on the crystal's structure and ground state.", "r²SCAN puts Cu's and Ag's filled d levels too high, so such a compound's gap is typically 0.6 to 1.1 eV too narrow, and can close."], "caution": "Some of these results are doubtful; see the notes after them.", "structure": {"cell": {"a": 8.026, "b": 7.975, "c": 6.559, "beta": 125.86}, "sites": [["Cu", "4b", 0, 0.2242, 0], ["Hg", "2a", 0.4974, 0, 0.4831], ["Si", "2a", 0.9566, 0, 0.454], ["Te", "2a", 0.341, 0, 0.7563], ["S", "2a", 0.8876, 0, 0.7272], ["S", "4b", 0.348, 0.2834, 0.2122]], "relaxed_in": "r²SCAN", "starting_structure": "a calculated one from the Open Quantum Materials Database"}, "values": {"host_band_gap_eV": 1.21, "stable_charges": [1, -1], "transition_levels": [{"charges": "+1/-1", "above_valence_band_eV": 0.78, "below_conduction_band_eV": 0.43}], "formation_energy_with_fermi_level_at_valence_band_top_eV": {"+1": 0.09, "0": 1.01, "-1": 1.65}, "formation_energy_with_fermi_level_in_mid_gap_eV": 0.7, "growth_for_these_energies": {"favours_the_defect": "most", "chemical_potentials_from_elements_at_0_K_eV": {"F": -4.16, "Te": -0.4}, "in_equilibrium_with": ["the phases into which the crystal would decompose, in its place", "elemental Hg", "solid Cu₄Si from our own calculations", "solid HgTe from the Materials Project", "solid SiS₂ from the Materials Project", "solid Cu₅Si₂S₇ (structure by analogy)", "solid SiF₄ from the Materials Project"]}}, "ground_state": {"method": "r²SCAN", "program": "our DFT code", "energy_above_hull_meV_per_atom": 91, "magnetic_order": "none"}, "notes_on_the_results": {"notes": ["Aligned by the mean electrostatic potential, HSE06's valence-band top lies 0.58 eV below r²SCAN's, and its conduction-band bottom 0.11 eV above r²SCAN's, whose gap is 0.53 eV with the supercell's settings. These values leave out spin–orbit coupling, which hardly changes the ground state's gap. Unless it is said below, a deep level stays put while those edges move, so its depth changes by that edge's shift.", "The level (+1/−1) takes more than one electron at once (negative U), and there the charge 0 lies 0.13 eV higher.", "At a charge of +1, it has 1 Si at 1.62 Å, where Te had 1 Si at 2.51 Å, 2 Cu at 2.58 Å and 1 Hg at 2.72 Å (of which 2 Cu are now 3.54 to 3.61 Å away and 1 Hg is now 3.20 Å away), and lies 0.9 Å off the site. At a charge of −1, it has 1 Si at 1.61 Å and 1 Hg at 2.60 Å, where Te had 1 Si at 2.51 Å, 2 Cu at 2.58 Å and 1 Hg at 2.72 Å (of which 2 Cu are now 3.25 to 3.51 Å away), and lies 1.1 Å off the site, and one Hg atom has moved 1.4 Å towards the defect's site.", "These energies put the crystal 91 meV per atom above its competing phases of other formulas, so it is taken as level with them, which narrows the chemical potentials' range or fixes them.", "The following capture's numbers are only for information, and aren't settled, since its level may in truth be shallow. At a charge of −1 the defect can capture a hole from the valence-band top, which frees 0.64 eV. Its luminescence isn't settled, since with the atoms held the charge of 0 didn't stay on the defect, so these numbers are only for information. The atoms then move, by 17.2 amu^½ Å in mass-weighted distance, and give 0.13 eV to phonons, so the emission peaks at 0.51 eV. Of that relaxation, 0.04 eV is the correction for the cell's size, mostly for the ions' polarisation beyond it. The motion and its forces are only those within the cell. By the forces that set off that motion, the phonons' mean energy is 15 meV, and so the Huang–Rhys factor is 8.7. That makes the band 0.10 eV wide at half its height in the cold, and 0.20 eV at 300 K. The two states' parabolas cross 0.51 eV up, which is the classical barrier to capture without light. Any error in HSE06's gap passes into these energies. This capture is at the level (0/−1), 0.64 eV above the valence-band top and 0.56 eV below the conduction-band bottom. That isn't among the levels above, since the state at a charge of 0 misses being stable by 0.13 eV where it comes nearest. In that state, with one unpaired electron and 40% of the atoms' spin on one Hg, it has 1 Si at 1.61 Å and 1 Hg at 2.82 Å, where Te had 1 Si at 2.51 Å, 2 Cu at 2.58 Å and 1 Hg at 2.72 Å (of which 2 Cu are now 3.44 Å away), and lies 1.0 Å off the site.", "Not every starting structure settled in the search for a distortion that traps an electron at a charge of +1, so a lower state at a charge of 0 may have been missed.", "F₂ is taken as no richer than at 1000 K and 1 bar, and all else is at 0 K. No growth is in equilibrium with so unstable a crystal. Its own atoms' chemical potentials are on average 0.09 eV higher than those that are used, and one element's may be many times that, which would shift the formation energies, but not the levels."], "on_the_method": {"known_error": "Twenty donors' levels were 0.15 eV from measured ones on average, but the seven deeper than 0.1 eV were 0.4 off and the worst 1.4; formation energies were 0.5 eV off for Schottky and Frenkel pairs, nearly all in halides, and a like calculation of neutral oxygen vacancies was 0.8 eV off."}}, "run_times": {"this_property": ["Our DFT code, r²SCAN single point (8 atoms, 60 k-points): 6 s on 4 vCPUs (AMD EPYC 9R45).", "Our DFT code, HSE06 single point with band energies (8 atoms, 80 k-points, bands at 2 k-points): 82 s on 16 vCPUs (Intel Xeon).", "Our DFT code, r²SCAN single point with band energies (8 atoms, 5×5×5 k-mesh, bands at 4 k-points): 12 s on 4 vCPUs (Intel Xeon).", "Our DFT code, r²SCAN DFPT Γ-point phonons, permittivity and Born charges with their ground state (8 atoms, 245 k-points, further k-points of its own for the field's response): 90 s on 16 vCPUs (AMD EPYC).", "pydefect, finite-size charge corrections, 12 runs: 2 to 3 s each on 4 vCPUs, summing to 30 s.", "Its runs, timed or not, include those on the perfect crystal, and any on an element, but not those behind its hull of competing phases."]}}